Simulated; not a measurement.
{"formula": "BaSi2", "space_group": "P-3m1", "property": "Bader charges", "method": {"name": "r²SCAN, with Bader's analysis of the density", "program": "our DFT code", "known_error": "In our tests on over 100 crystals, our DFT code's and VASP's mean charges of an element differed by 0.01 e in the median, and by about 0.3 e at most, in perchlorates, where our DFT code's match a calculation with all the electrons."}, "notes": ["A Bader charge is not an oxidation state: in a salt it's usually smaller, and in an alloy it also counts how the atoms share the space.", "Our own script averages the atoms' charges, and gives any maximum of the density on a bond between two like atoms of a non-metal or metalloid to those atoms.", "Electrons between the atoms, as in an electride, count as an atom's unless the density has a maximum there.", "The remaining notes are on the crystal's structure and ground state.", "The measured crystal that matches it was made under high pressure, and may be only metastable at normal pressure.", "A real form can lie above another if it is made at high pressure or temperature. DFT can also misrank two forms, as r²SCAN puts rutile above anatase, and hcp Co above bcc."], "caution": "The crystal's structure or ground state is in some doubt; see the notes after the results.", "structure": {"cell": {"a": 4.058, "c": 5.37}, "sites": [["Ba", "1a", 0, 0, 0], ["Si", "2d", "1/3", "2/3", 0.4365]], "relaxed_in": "r²SCAN", "starting_structure": "a measured one from the Crystallography Open Database"}, "values": {"mean_charges_e": {"Ba": 1.14, "Si": -0.57}, "mean_basin_volumes_Å3": {"Ba": 27.5, "Si": 24.5}}, "ground_state": {"method": "r²SCAN", "program": "our DFT code", "energy_above_hull_meV_per_atom": 31, "magnetic_order": "none"}, "notes_on_the_results": {"notes": ["The remaining notes are on the crystal's structure and ground state.", "The crystal lies 31 meV per atom above another structure of this formula, one from the Materials Project in space group Pnma."]}, "run_times": {"this_property": ["Our DFT code, r²SCAN single point with Bader charges (3 atoms, 3,328 k-points): 13 s on 4 vCPUs (AMD EPYC)."]}}